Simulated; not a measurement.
{"formula": "DyRh5Si3", "space_group": "P6_3/m", "property": "orbital make-up of the electronic states", "method": {"name": "r²SCAN, with Löwdin's projections of the states", "program": "our DFT code", "known_error": "In our tests on 61 crystals, our DFT code and VASP agreed within 0.05 eV on a centre and 1 point on a share nine times in ten, but another choice of orbitals often changes a share by 10 to 60% of itself, and typically moves a centre by 0.1 eV, or by 0.3 for an early metal's d and 0.7 for a metal's p."}, "notes": ["Our DFT code projects the states on free atoms' orbitals, made orthogonal by Löwdin's method, and our own script averages over energy, so counts and shares are approximate.", "A shell's centre is the mean energy of the middle 80% of its filled states, over all its element's atoms, and its marks are the means around their 10% and 90% points. Its count includes its share of the bonds, so a formally empty shell has one too.", "Energies are from the Fermi level, and states are counted down to −12 eV, or −17 for Dy 5d and Si 3p. A shell may have gaps between its marks, so its centre is a mean and needn't be a level. Weight in a distant band can pull a mark far out, and the centre too.", "Densities of states are of both spins, and are converged to about 5%, except beside narrow peaks and in dips. Those at the Fermi level are averaged over about 0.1 eV, so beside a steep edge they take in its tail.", "The rest of the states lies in shells that aren't named, such as most elements' outer s, or in no orbital, as between the atoms. Most metals' empty p shells aren't projected on, so their neighbours' counts and shares take in part of that weight.", "The d shell of Dy is wide enough to take in part of the neighbours' states, so its weight in the filled states and at the Fermi level can be too high.", "The remaining notes are on the crystal's structure and ground state.", "Dy is calculated as trivalent, with its 4f electrons held in the core, so their moment and levels are left out. Its PAW file is pslibrary's, regenerated with an added f projector that was set by agreement with VASP."], "structure": {"cell": {"a": 15.487, "c": 3.857}, "sites": [["Dy", "6h", 0.1003, 0.3942, 0.25], ["Rh", "6h", 0.0286, 0.1417, 0.25], ["Rh", "6h", 0.0445, 0.7736, 0.25], ["Rh", "6h", 0.2233, 0.6523, 0.25], ["Rh", "6h", 0.4143, 0.1531, 0.25], ["Rh", "6h", 0.5367, 0.4616, 0.25], ["Si", "6h", 0.0618, 0.6295, 0.25], ["Si", "6h", 0.25, 0.1307, 0.25], ["Si", "6h", 0.5588, 0.3187, 0.25]], "relaxed_in": "r²SCAN", "starting_structure": "a calculated one from the Materials Project"}, "values": {"filled_shells": {"Dy 5d": {"electrons_per_atom": 2.1, "centre_eV": -3.01, "lower_mark_eV": -7.6, "upper_mark_eV": -0.5}, "Rh 4d": {"electrons_per_atom": 8.4, "centre_eV": -3.0, "lower_mark_eV": -5.4, "upper_mark_eV": -1.1}, "Si 3p": {"electrons_per_atom": 2.7, "centre_eV": -4.27, "lower_mark_eV": -6.3, "upper_mark_eV": -1.2}}, "states_at_the_fermi_level_per_eV_per_atom": 0.36, "mean_states_per_eV_per_atom_in_ranges_from_the_fermi_level": {"−1.5 to 0 eV": 0.68, "−0.3 to 0 eV": 0.45, "0 to 0.3 eV": 0.33, "0 to 1.5 eV": 0.42}, "shares_at_the_fermi_level_percent": {"Rh 4d": 62, "Si 3p": 17, "Dy 5d": 12, "the rest": 9}, "states_at_the_fermi_level_per_eV_per_atom_of_its_element": {"Dy 5d": 0.38, "Rh 4d": 0.4, "Si 3p": 0.19}}, "ground_state": {"method": "r²SCAN", "program": "our DFT code", "energy_above_hull_meV_per_atom": 16, "magnetic_order_without_4f_moments": "none"}, "notes_on_the_results": {"notes": ["Within 1.5 eV of the Fermi level the density of states, per eV and atom and averaged over about 0.1 eV, is highest (1.48) at the lower end of that range. Within 1.5 eV of the Fermi level it is lowest (0.27) at +0.30 eV."]}, "run_times": {"this_property": ["Our DFT code, r²SCAN single point with density of states (54 atoms, 81 k-points, 425-point k-mesh for the density of states): 8.0 min on 16 vCPUs (Intel Xeon)."]}}